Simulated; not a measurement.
{"formula": "AgBSe2", "space_group": "C2/c", "property": "band gap under pressure", "method": {"name": "r²SCAN, from cells of slightly less and more volume with the shape and atoms relaxed, at 0 K", "program": "dft", "known_error": "In our tests of r²SCAN on nine mostly stiff crystals without moments, the gap's dE/d ln V was on average 1.0 eV from the measured one and its dE/dP 7 meV per GPa, though a soft crystal's error per GPa can be many times that."}, "notes": ["The remaining notes are on the crystal's structure and ground state.", "r²SCAN puts Cu's and Ag's filled d levels too high, so such a compound's gap is typically 0.6 to 1.1 eV too narrow, and can close."], "caution": "Some of these results are doubtful; see the notes after them.", "values": {"gap_slope_with_pressure_meV_per_GPa": null, "gap_slope_with_log_volume_eV": null, "least_direct_gap_slope_with_log_volume_eV": null, "hydrostatic_bulk_modulus_GPa": 42.5}, "structure": {"cell": {"a": 7.911, "b": 8.228, "c": 5.551, "beta": 122.29}, "sites": [["Ag", "4e", 0, 0.0558, 0.25], ["B", "4e", 0, 0.5088, 0.25], ["Se", "8f", 0.1677, 0.3724, 0.1419]], "relaxed_in": "r²SCAN", "starting_structure": "a calculated one from the Alexandria database"}, "ground_state": {"method": "r²SCAN", "program": "dft", "energy_above_hull_meV_per_atom": 85, "band_gap_eV": 1.22, "magnetic_order": "none"}, "notes_on_the_results": {"notes": ["With 2% less and more volume (steps of 0.02 in ln V), and the shape and atoms relaxed, the pressure changes by +0.95 and −0.75 GPa, which is a bulk modulus of 42.5 GPa. Each 1% of volume changes a by 0.19%, b by 0.64% and c by 0.15%, and the angles too.", "The r²SCAN gap changes by −32 meV when squeezed and by +48 meV when stretched. Those make no single slope. The squeezed side alone gives a dE/d ln V of 1.59 eV and the stretched side 2.39, and neither counts as a result.", "The least direct gap changes by +27 meV when squeezed and by −83 meV when stretched. Those make no single slope. The squeezed side alone gives a dE/d ln V of −1.35 eV and the stretched side −4.13, and neither counts as a result.", "The remaining notes are on the crystal's structure and ground state.", "Another structure of this formula, one built by analogy with a form of CuBSe₂, in space group I-42d, lies 32 meV per atom below the crystal."]}, "run_times": {"this_property": ["r²SCAN relaxation in a fixed cell, 9 runs (8 atoms, 252 k-points): from 7 s to 25 s (both of those: 4 steps) on 16 vCPUs, summing to 2.3 min.", "r²SCAN single point with band energies, 3 runs (8 atoms, 60 k-points): from 13 s (bands at 70 k-points) to 14 s (bands at 69 k-points) on 4 vCPUs (Intel Xeon), summing to 41 s.", "Together these used 40 vCPU-minutes."]}}